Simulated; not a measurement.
{"formula": "AuHg3Br", "space_group": "R-3m", "property": "plasma frequency and Fermi velocity", "method": {"name": "r²SCAN+rVV10", "program": "The DFT code and BoltzTraP2 26.3.1", "known_error": "In our tests on 28 metals, its plasma frequencies missed the measured ones by 13% in the median and were mostly too high, most of all in the magnets Fe and FeSn, at 1.7 and 2.6 times the measured."}, "notes": ["BoltzTraP2 interpolated the bands from 189 irreducible k-points. The sums over the Fermi surface are at 300 K, without spin–orbit coupling. The plasma frequency is Drude's, unscreened. All electrons are taken to have one mean free path λ, which isn't calculated. Correlations that make electrons heavier are left out."], "caution": "The crystal's structure or ground state is in some doubt; see the notes after the results.", "structure": {"cell": {"a": 8.364, "c": 6.871}, "sites": [["Au", "3a", 0, 0, 0], ["Hg", "9d", 0.5, 0, 0.5], ["Br", "3b", 0, 0, 0.5]], "relaxed_in": "r²SCAN+rVV10", "starting_structure": "a calculated one from the Alexandria database"}, "values": {"plasma_frequency_eV": 4.2, "rms_fermi_velocity_1e5_m_per_s": 11.0, "resistivity_times_mean_free_path_1e-16_ohm_m2": 31.1, "lowest_plasma_frequency_eV": 3.8, "highest_plasma_frequency_eV": 4.9, "resistivity_times_mean_free_path_along_best_axis_1e-16_ohm_m2": 22.3, "resistivity_times_mean_free_path_along_worst_axis_1e-16_ohm_m2": 38.7}, "ground_state": {"method": "r²SCAN+rVV10", "program": "dft", "energy_above_hull_meV_per_atom": 75, "magnetic_order": "none"}, "notes_on_the_results": {"notes": ["The plasma frequency is 3.80 eV in the ab plane and 4.90 along c, with a root mean square of 4.20. On their own k-mesh, these sums have 0.16 states per eV and atom at the Fermi level.", "The resistivity times λ is 38.7 × 10⁻¹⁶ Ω m² in the ab plane and 22.3 along c, with a harmonic mean of 31.1.", "The remaining notes are on the crystal's structure and ground state.", "The crystal's relaxation began in space group C2/m with 10 atoms in the primitive cell, and ended within 0.03 Å of the higher symmetry of space group R-3m.", "Started from a learned potential's guess instead, DFT relaxes the crystal into another form, with space group Imma and 26.93 Å³ per atom, which is 19 meV per atom lower, and which the energy above the hull doesn't count."]}, "run_times": {"this_property": ["r²SCAN+rVV10 single point with band energies (5 atoms, 325 k-points, bands at 85 k-points): 20 s on 4 vCPUs (Intel Xeon).", "r²SCAN+rVV10 single point with band energies, 2 runs (5 atoms, 325 k-points): 4 s (bands at 189 k-points) and 15 s (bands at 320 k-points) on 16 vCPUs.", "BoltzTraP2, band interpolation and Boltzmann transport, 2 runs (5 atoms, 3 bands): 7 s (85 irreducible k-points) and 7 s (189 irreducible k-points) on 4 vCPUs (Intel Xeon).", "Together these used 7.3 vCPU-minutes."]}}